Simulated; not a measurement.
{"formula": "K3Na2AuP2", "space_group": "P6_3/mmc", "property": "orbital make-up of the electronic states", "method": {"name": "r²SCAN+rVV10, with Löwdin's projections of the states", "program": "our DFT code", "known_error": "In our tests on 61 crystals, our DFT code and VASP agreed within 0.05 eV on a centre and 1 point on a share nine times in ten, but another choice of orbitals often changes a share by 10 to 60% of itself, and typically moves a centre by 0.1 eV, or by 0.3 for an early metal's d and 0.7 for a metal's p."}, "notes": ["Our DFT code projects the states on free atoms' orbitals, made orthogonal by Löwdin's method, and our own script averages over energy, so counts and shares are approximate.", "A shell's centre is the mean energy of the middle 80% of its filled states, over all its element's atoms, and its marks are the means around their 10% and 90% points. Its count includes its share of the bonds, so a formally empty shell has one too.", "Energies are from the valence-band top, and states are counted down to −12 eV, or −17 for K 3p and P 3p. A shell may have gaps between its marks, so its centre is a mean and needn't be a level. Weight in a distant band can pull a mark far out, and the centre too.", "The shares of the highest filled and the lowest empty state are means over any states that are degenerate with them. Those within 0.3 eV can differ, since a flatter band nearby can outweigh that state.", "These states are calculated without spin–orbit coupling, which would split Au 5d."], "caution": "Some of these results are doubtful; see the notes after them.", "structure": {"cell": {"a": 5.271, "c": 18.795}, "sites": [["K", "2c", "1/3", "2/3", 0.25], ["K", "4f", "1/3", "2/3", 0.0497], ["Na", "4e", 0, 0, 0.1445], ["Au", "2d", "1/3", "2/3", 0.75], ["P", "4f", "1/3", "2/3", 0.6237]], "relaxed_in": "r²SCAN+rVV10", "starting_structure": "a calculated one, made by putting other elements into a structure from the Materials Project or the Crystallography Open Database and relaxing it with the learned potential PET-OMat"}, "values": {"filled_shells": {"K 3p": {"electrons_per_atom": 6.0, "centre_eV": -14.83, "lower_mark_eV": -15.0, "upper_mark_eV": -14.7}, "Au 5d": {"electrons_per_atom": 9.7, "centre_eV": -4.25, "lower_mark_eV": -4.7, "upper_mark_eV": -3.3}, "P 3p": {"electrons_per_atom": 4.6, "centre_eV": -1.32, "lower_mark_eV": -3.8, "upper_mark_eV": -0.2}}, "shares_within_0.3_eV_of_the_valence_band_top_percent": {"P 3p": 83, "Au 5d": 10, "the rest": 7}, "shares_within_0.3_eV_of_the_conduction_band_bottom_percent": {"P 3p": 6, "Au 5d": 2, "the rest": 92}, "shares_of_the_highest_filled_state_percent": {"P 3p": 86, "Au 5d": 9, "the rest": 5}, "shares_of_the_lowest_empty_state_percent": {"Au 5d": 5, "the rest": 95}}, "ground_state": {"method": "r²SCAN+rVV10", "program": "our DFT code", "energy_above_hull_meV_per_atom": 18, "magnetic_order": "none"}, "notes_on_the_results": {"notes": ["The highest energy at which K 3p holds most of the states is −14.60 eV, and the next band begins 4.65 eV above that.", "The rest of the states lies in shells that aren't named, such as most elements' outer s, or in no orbital, as between the atoms. At the conduction-band bottom it is so large that the named shells are a poor description. Most metals' empty p shells aren't projected on, so their neighbours' counts and shares take in part of that weight.", "The remaining notes are on the crystal's structure and ground state.", "At its size, the gap in r²SCAN+rVV10 is typically 20 to 40% too narrow, by our tests, and can be under half the real one."]}, "run_times": {"this_property": ["Our DFT code, r²SCAN+rVV10 single point with density of states (16 atoms, 147 k-points, 432-point k-mesh for the density of states): 30 s on 16 vCPUs (Intel Xeon)."]}}